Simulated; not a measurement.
{"formula": "SrCN2", "space_group": "Pnma", "property": "point defect", "of": {"defect": "interstitial Li"}, "method": {"name": "r²SCAN supercell at one k-point, searched from several starting structures in PBEsol, corrected for its size, and set against HSE06's band edges", "program": "VASP 6.6.1, with our DFT code for the band edges and the permittivity, and pydefect 0.10.1 for the correction"}, "notes": ["Charges from +1 to −1 were calculated, in a supercell of 64 atoms whose images lie 9.6 Å apart. There, at one mean-value k-point, away from Γ, VASP relaxed seven defect structures with PBEsol, and then, with r²SCAN, the best at each charge that the defect held. A relaxation stops, often at its first step in the second functional, once it is predicted to gain under 4 meV more in the first or 8 meV in the second, and that gain is counted. One that runs out of steps may have up to 50 meV left. The size correction (after Kumagai and Oba) uses a static permittivity of 6.3 to 8.7 by axis.", "Only its likeliest places were calculated, so a lower one may have been missed. Only the nearest neighbours are listed, so longer bonds may be left out. HSE06 often makes so wide a gap too narrow, by a few tenths of an eV or, in the widest, by over 2 eV, so levels may lie further from one edge or both than is given, and one just inside the true gap may be missed. The edges' error also passes into the formation energies of charged states, and of those with a shallow or localised carrier.", "The remaining notes are on the crystal's structure and ground state.", "The gap in r²SCAN is typically 20 to 30% too narrow, by our tests."], "caution": "Some of these results are doubtful; see the notes after them.", "structure": {"cell": {"a": 12.448, "b": 3.966, "c": 5.401}, "sites": [["Sr", "4c", 0.1308, 0.25, 0.1131], ["C", "4c", 0.377, 0.25, 0.1143], ["N", "4c", 0.3274, 0.25, 0.9168], ["N", "4c", 0.4234, 0.25, 0.3151]], "relaxed_in": "r²SCAN", "starting_structure": "a calculated one from the Materials Project"}, "values": {"host_band_gap_eV": 4.84, "stable_charges": null, "transition_levels": [{"charges": "+1/0", "above_valence_band_eV": null, "below_conduction_band_eV": null}], "formation_energy_with_fermi_level_at_valence_band_top_eV": {"+1": -2.79, "0": null}, "formation_energy_with_fermi_level_in_mid_gap_eV": null, "growth_for_these_energies": {"favours_the_defect": "most", "chemical_potentials_from_elements_at_0_K_eV": {"Li": -0.01}, "in_equilibrium_with": ["solid Li₄C₃ from OQMD", "solid Sr₂N from the Materials Project", "solid Li₂CN₂ from the Materials Project"]}, "unpaired_electrons": {"+1": 0, "0": 1}}, "ground_state": {"method": "r²SCAN", "program": "our DFT code", "energy_above_hull_meV_per_atom": 0, "magnetic_order": "none"}, "notes_on_the_results": {"notes": ["Aligned by the mean electrostatic potential, HSE06's valence-band top lies 0.51 eV below r²SCAN's, and its conduction-band bottom 0.30 eV above r²SCAN's, whose gap is 4.02 eV with the supercell's settings. Unless it is said below, a deep level stays put while those edges move, so its depth changes by that edge's shift.", "At a charge of +1, it has 4 N at 2.02 to 2.16 Å. At a charge of −1, it has 3 N at 1.92 to 2.20 Å and 2 C at 2.14 to 2.22 Å. At a charge of 0 the defect has the localised electron. 28% of its orbital is on one N, with 24% on one C, 23% on another N and 8% on one Li nearby. The first N's bond to C, of 1.23 Å, lengthens by 0.06 Å, and its 3 bonds to Sr, of 2.62 to 2.65 Å, change by between −0.13 and +0.03 Å. At one C, the angle between its two bonds closes from 180° to 145°. Farther out, one Li at 3.34 Å moves most, by 0.50 Å.", "From its element at 0 K, whatever else that would form, it costs 0.01 eV less.", "The following capture's numbers are only for information, and aren't settled, since the energy of one of its two charges isn't. At a charge of 0 the defect can capture a hole from the valence-band top, which frees 3.35 eV. The atoms then move, by 4.9 amu^½ Å in mass-weighted distance, and give 2.21 eV to phonons, so the emission peaks at 1.15 eV. Of that relaxation, 0.37 eV is the correction for the cell's size, mostly for the ions' polarisation beyond it. The motion and its forces are only those within the cell. By the forces that set off that motion, the phonons' mean energy is 90 meV, and so the Huang–Rhys factor is 25. That makes the band 1.05 eV wide at half its height in the cold, and 1.08 eV at 300 K. The two states' parabolas cross 0.15 eV up, which is the classical barrier to capture without light. Any error in HSE06's gap passes into these energies.", "At a charge of −1 the defect has more electrons than its kind usually holds. The extra electrons may be trapped on the host's atoms beside it, and no run shows whether they would be lower if trapped far away.", "At a charge of 0 the electron is loosely trapped. In our tests such ones came out up to 1.1 eV deeper than in HSE06, so that charge's energy and levels aren't settled. A charge more negative than 0 would be unusual for this defect, and isn't counted. That charge may be the lowest in mid-gap, so the energy there isn't settled. Whether a charge more negative than 0 is stable isn't known, since that turns on an energy that this method can't give.", "These numbers aren't settled, and are only for information. The charges that came out stable are +1, 0 and −1. With the Fermi level at the valence-band top, the formation energy came out at 0.56 eV at a charge of 0 and 5.28 eV at −1. A localised carrier's energy is from an orbital of the distorted cell without it, and moves with its band edge from r²SCAN to HSE06. Counted from the valence-band top, the runs put the level (+1/0) at 3.35 eV and the level (0/−1) at 4.71 eV. In mid-gap the formation energy came out at −0.37 eV.", "N₂ is taken as no richer than at 1000 K and 1 bar, and all else is at 0 K. With the Fermi level less than 2.79 eV above the valence-band top its energy is below zero, so it would form until it had pushed the Fermi level back."], "on_the_method": {"known_error": "This sort of defect wasn't checked systematically, but donors' levels deeper than 0.1 eV were 0.4 eV from measured ones on average, and anion vacancies' 0.6 eV; formation energies were 0.5 eV off for Schottky and Frenkel pairs, nearly all in halides, and a like calculation of neutral oxygen vacancies was 0.8 eV off."}}, "run_times": {"this_property": ["Our DFT code, r²SCAN single point (16 atoms, 40 k-points): 4 s on 4 vCPUs (Intel Xeon 6975P-C).", "Our DFT code, HSE06 single point with band energies (16 atoms, 30 k-points, bands at 4 k-points): 36 s on 16 vCPUs (AMD EPYC).", "Our DFT code, r²SCAN single point with band energies (16 atoms, 72 k-points, bands at 4 k-points): 8 s on 4 vCPUs (AMD EPYC 9R45).", "Our DFT code, r²SCAN DFPT Γ-point phonons, permittivity and Born charges with their ground state (16 atoms, 40 k-points, further k-points of its own for the field's response): 26 s on 16 vCPUs (AMD EPYC).", "pydefect, finite-size charge corrections, 13 runs: 2 to 4 s each on 4 vCPUs, summing to 35 s.", "Its runs, timed or not, include those on the perfect crystal, and any on an element, but not those behind its hull of competing phases."]}}